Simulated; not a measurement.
{"formula": "Ru2Sb3As", "space_group": "Pm", "property": "elastic stiffness", "method": {"name": "r²SCAN, from the stresses under strains of about 1% with the atoms relaxed, at 0 K", "program": "dft", "known_error": "In our tests of r²SCAN on semiconductors and insulators without moments, the bulk modulus was typically 6% from the measured one (167 crystals), and the shear modulus 4%, mostly too high (57). The strained cells have tetrahedra with Blöchl's correction."}, "notes": ["The constants are the independent ones, in Voigt's notation, with x along a and y in the plane of a and b.", "The first three moduli are a polycrystal's, as Hill's means of Reuss's and Voigt's bounds, and they give the sound speeds and the Debye temperature. The hydrostatic bulk modulus is a single crystal's, in the limit of zero pressure. The minimum conductivity is Cahill's estimate of what vibrations alone would carry in the same solid fully disordered, at high temperature, and isn't the crystal's.", "An elastically stable crystal can still have unstable vibrations.", "The values leave out spin–orbit coupling."], "caution": "The crystal's structure or ground state is in some doubt; see the notes after the results.", "structure": {"cell": {"a": 5.848, "b": 3.167, "c": 6.598, "beta": 91.24}, "sites": [["Ru", "1a", 0, 0, 0], ["Ru", "1b", 0.4784, 0.5, 0.4829], ["Sb", "1a", 0.1669, 0, 0.6357], ["Sb", "1a", 0.8023, 0, 0.3508], ["Sb", "1b", 0.6572, 0.5, 0.8593], ["As", "1b", 0.2995, 0.5, 0.1331]], "relaxed_in": "r²SCAN", "starting_structure": "a calculated one from the Open Quantum Materials Database"}, "values": {"bulk_modulus_GPa": 132, "shear_modulus_GPa": 92.0, "young_modulus_GPa": 224, "poisson_ratio": 0.22, "elastically_stable": true, "elastic_constants_GPa": {"C11": 259, "C12": 84.2, "C13": 90.0, "C22": 218, "C23": 36.8, "C33": 309, "C44": 57.5, "C55": 126, "C66": 106, "C15": -2.8, "C25": -1.7, "C35": -6.6, "C46": 0.2}, "density_g_per_cm3": 8.73, "hydrostatic_bulk_modulus_GPa": 130, "bulk_modulus_bounds_GPa": [130, 134], "shear_modulus_bounds_GPa": [87.8, 96.3], "universal_anisotropy_index": 0.51, "bulk_over_shear_modulus": 1.44, "young_moduli_along_x_y_z_GPa": [208, 190, 277], "linear_compressibilities_along_x_y_z_per_TPa": [1.95, 3.46, 2.26], "longitudinal_sound_speed_km_per_s": 5.4, "transverse_sound_speed_km_per_s": 3.25, "mean_sound_speed_km_per_s": 3.59, "debye_temperature_K": 392, "minimum_lattice_thermal_conductivity_W_per_m_K": 0.89}, "ground_state": {"method": "r²SCAN", "program": "dft", "energy_above_hull_meV_per_atom": 37, "magnetic_order": "none"}, "notes_on_the_results": {"notes": ["The remaining notes are on the crystal's structure and ground state.", "In r²SCAN, a gap as narrow as this crystal's is often half the real one, or less."]}, "run_times": {"this_property": ["r²SCAN relaxation in a fixed cell for the elastic constants, 8 runs (6 atoms, 2,772 k-points): from 49 s (4 steps) to 1.9 min (5 steps) on 16 vCPUs, summing to 10 min."]}}